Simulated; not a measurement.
{"title": "BH₃(g) + Cl* → BH₂* + HCl(g), at a surface Sn atom next to Ge on Cl-covered Ge(001)-2×1", "sort": "exchange with a surface group", "process": "epitaxy on Ge from the vapour, or its doping, pretreatment or contamination", "equation": "BH₃(g) + Cl* → BH₂* + HCl(g)", "surface": "Cl-covered Ge(001)-2×1: rows of dimers, eight to a cell. Each dangling bond bears Cl. The site is the two atoms of one dimer (Sn and Ge), which each bear Cl. The step takes place at the first of those two atoms. In the equation, * marks a group on the surface.", "molecules": ["borane"], "series": [{"series": "exchange with a surface group, as the reaction changes (crystal: Ge; face: (001)-2×1; cover of the other sites: Cl; at a surface Sn atom next to Ge)", "what_changes": "the reaction", "here": "BH₃(g) + Cl* → BH₂* + HCl(g)"}, {"series": "exchange with a surface group, as the site's atoms change (reaction: BH₃(g) + Cl* → BH₂* + HCl(g); crystal: Ge; face: (001)-2×1; cover of the other sites: Cl)", "what_changes": "the site's atoms", "here": "at a surface Sn atom next to Ge"}], "method": {"slab": "The slab has 7 atomic layers, and was built at the bulk's r²SCAN+rVV10 lattice constants. Its lowest two layers are held, as is the underside's ending of H. The top's reconstruction and cover were chosen, and weren't tested against others. For this record DFT relaxed all but the 64 held atoms of the slab's 160 (SnGe₁₁₁H₃₂Cl₁₆), in a periodic cell of 16.00 by 16.00 Å at 90° (2.56 nm²) that is 25 Å high.", "dft": "Plane-wave PAW DFT in our DFT code, with a cutoff of 510 eV (around which the plane waves fade out), the single k-point (0.25, 0.25), Gaussian smearing of 0.02 eV and a dipole correction. Each gas is one molecule in a box, at the same cutoff. Structures were converged on r²SCAN+rVV10's own forces, to 0.03 eV/Å unless a doubt says otherwise, by our optimiser, in which a learned potential only chooses the next point. Each energy is then a single point with a search for lower electronic states, magnetic ones included. The values in HSE06-D3(BJ), rev-vdW-DF2, RPBE and ωB97M-V are such single points on r²SCAN+rVV10's structures, and not those methods' own minima or saddles. RPBE has no dispersion term, so can put a state that dispersion binds, as it does a large adsorbed molecule, far too high.", "search": "Paths were searched with the potential PET-MAD (PET-MAD-S 1.6, learned from r²SCAN without spin), with D3(BJ) added. From 1 choice of reacting atoms it relaxed 112 poses with the bonds half made, tried to climb from 16 of them to saddles, and drove the bonds from 10 other starts, and found 5 paths, repeats included. 2 of the lowest paths were then tried in DFT. The record gives one that runs downhill from the gas if there is one, and otherwise the lowest, preferring those without side reactions. Each saddle has a negative curvature in DFT, and was followed down on both sides. A lower path, or another reaction altogether, may exist. Any barrier between the gas and the path's start wasn't searched for in DFT.", "zero_point_terms": "They are harmonic, from the vibrations of 9 atoms at and around the reacting bonds, with all the others held. Each is for r²SCAN+rVV10's own states, and needn't suit a method whose value is between others.", "warnings": "The optimiser's points go through the program's interface for dynamics, which can warn of a trajectory's energy whenever the search jumps to an unrelated structure. A real change of electronic state at a given structure shows against its single point, and is then listed as a doubt."}, "known_errors": ["This sort of step hasn't been checked against measurements. Where 17 of our saddles' energies from the gas were set against experiments, mostly for small molecules on silicon and metals, r²SCAN+rVV10 was off by 0.38 eV on average (70% of their mean size), and too low in 16. On the same structures the error was 0.30 eV (55%) in rev-vdW-DF2, 0.28 eV (51%) in RPBE.", "In 94 random steps of this kind, a second search with two to four times the tries found a path more than 0.1 eV lower, or one with no barrier, in 6, where barriers averaged 1.0 eV. Six slower ones hadn't ended, and neither search can find a mechanism that wasn't among its routes.", "On our structures, mostly of non-metals, VASP's single points repeated 133 of r²SCAN+rVV10's barriers to 0.008 eV on average (1% of their mean size), and 159 reaction energies to 0.012 eV (1%). A finer k-mesh moved such values by under 0.01 eV on average (under 1%), and by 0.17 eV at most.", "Energies are electronic ones, extrapolated to no smearing, with no zero-point, thermal or entropy terms and no spin–orbit coupling. They hold for this slab and coverage, and the slab's size wasn't varied for this case."], "reacting_bonds": {"site_and_mechanism": "the two bonds swap partners", "bonds_to_form": ["B161–Sn11", "H162–Cl159"], "bonds_to_break": ["B161–H162", "Sn11–Cl159"]}, "outcome": "One saddle was found on the path. After that the atoms had to be dragged into the product's bonding, and fell out of it when they were let go, so the path's end is no minimum. The path's largest rise is from the path's start to the products apart.", "values": [{"quantity": "barrier, for a part of the step", "definition": "The energy of the saddle less that of the path's start.", "eV": {"r²SCAN+rVV10": 0.79, "HSE06-D3(BJ)": 0.77, "rev-vdW-DF2": 0.69, "RPBE": 0.65, "ωB97M-V": 0.9}, "agreement": "The slab's 4 methods with dispersion span 0.21 eV, or 27% of r²SCAN+rVV10's value.", "zero_point_term_to_add_eV": {"r²SCAN+rVV10": -0.1}}, {"quantity": "saddle's energy from the gas, for a part of the step", "definition": "The energy of the saddle less that of the reactants apart. It's negative where the saddle lies below the gas's level.", "eV": {"r²SCAN+rVV10": 0.19, "HSE06-D3(BJ)": 0.18, "rev-vdW-DF2": 0.24, "RPBE": 0.94, "ωB97M-V": 0.43}, "agreement": "The slab's 4 methods with dispersion agree on the sign, and span 0.25 eV, or 132% of r²SCAN+rVV10's value. RPBE, without dispersion, has the same sign as r²SCAN+rVV10.", "zero_point_term_to_add_eV": {"r²SCAN+rVV10": 0.0}}, {"quantity": "largest rise", "definition": "Each method's own largest rise from one state to a later one, between the reactants and the products, among the states that it calculated. In r²SCAN+rVV10 it's from the path's start to the products apart.", "eV": {"r²SCAN+rVV10": 0.84, "HSE06-D3(BJ)": 0.82, "rev-vdW-DF2": 0.69, "RPBE": 0.94, "ωB97M-V": 0.9}, "agreement": "The slab's 4 methods with dispersion span 0.21 eV, or 25% of r²SCAN+rVV10's value.", "zero_point_term_to_add_eV": {"r²SCAN+rVV10": -0.09}}, {"quantity": "adsorption energy", "definition": "The energy of the path's start less that of the reactants apart. It's negative where the gas binds. The value includes a change of the surface's own, in which Sn11–Ge12 parted. Only places near the reacting sites were searched.", "eV": {"r²SCAN+rVV10": -0.6, "HSE06-D3(BJ)": -0.59, "rev-vdW-DF2": -0.45, "RPBE": 0.29, "ωB97M-V": -0.47}, "agreement": "The slab's 4 methods with dispersion agree on the sign, and span 0.15 eV, or 25% of r²SCAN+rVV10's value. RPBE, without dispersion, has the opposite sign to r²SCAN+rVV10.", "zero_point_term_to_add_eV": {"r²SCAN+rVV10": 0.1}}, {"quantity": "reaction energy", "definition": "The energy of the products apart less that of the reactants apart. It's negative where the step releases energy. The surface after was relaxed from this path's end, and may not be in its lowest form.", "eV": {"r²SCAN+rVV10": 0.24, "HSE06-D3(BJ)": 0.23, "rev-vdW-DF2": 0.15, "RPBE": 0.37, "ωB97M-V": 0.38}, "agreement": "The slab's 4 methods with dispersion agree on the sign, and span 0.23 eV, or 96% of r²SCAN+rVV10's value. RPBE, without dispersion, has the same sign as r²SCAN+rVV10.", "zero_point_term_to_add_eV": {"r²SCAN+rVV10": 0.01}}], "notes": ["Where two minima follow each other on the path, the saddle between them wasn't located. They can differ in conformation or in bonding.", "No rate is given, since the barrier or the vibrations that were calculated don't support one."], "states": {"about": "All of these are r²SCAN+rVV10's, unless a key names another method. An atom's number is its place in the cell, and a bonded neighbour is any atom within about 1.3 times the sum of the covalent radii, which at a saddle can be a mere contact. Energies count from the surface before the step, with any arriving gas far away. An imaginary wavenumber is from DFT's curvature along a direction that the optimiser's model gave, so its size is a lower limit. Stiff vibrations are the harmonic ones above 1300 cm⁻¹, of the atoms around the reacting bonds alone. Bader's charges are left out where their basins were doubtful, and on a slab with covalent bonds between like atoms, where their signs can mislead. Löwdin's are on another scale, and are too positive by the electrons that their orbitals miss, as their mean shows. A slab's gap and edges are those of the whole thin slab at its k-points, surface states and underside included, so they aren't the material's own. Those points omit Γ, so they can overstate even the slab's gap, and serve only to compare states. Where a molecule has no bound empty level, its LUMO is a state of its box. The dipole is the whole cell's, and is positive where its positive end is on top.", "in_order": [{"state": "the surface before the step", "is": "a minimum", "lengths_Å": {"Sn11–Cl159": 2.33}, "bonded_neighbours_Å": {"Sn11": "Cl159 2.33, Ge23 2.62, Ge27 2.62, Ge12 2.69", "Cl159": "Sn11 2.33"}, "loewdin_charges_e": {"Sn11": 0.58, "Cl159": -0.26, "mean of all atoms": 0.03}, "gap_eV": {"r²SCAN+rVV10": 1.75, "HSE06-D3(BJ)": 2.15}, "band_edges_from_the_vacuum_eV": {"r²SCAN+rVV10": {"highest_filled": -6.61, "lowest_empty": -4.86}, "HSE06-D3(BJ)": {"highest_filled": -6.87, "lowest_empty": -4.72}}, "dipole_e_Å": -2.07}, {"state": "the arriving gas", "is": "a molecule of BH₃", "lengths_Å": {"B161–H162": 1.19}, "stiff_vibrations_per_cm": [2560, 2691, 2692], "bonded_neighbours_Å": {"B161": "H163 1.19, H164 1.19, H162 1.19", "H162": "B161 1.19"}, "loewdin_charges_e": {"B161": 0.02, "H162": 0.06, "mean of all atoms": 0.05}, "homo_lumo_gap_eV": {"r²SCAN+rVV10": 6.27, "HSE06-D3(BJ)": 7.17}}, {"state": "the path's start", "is": "a minimum", "energy_eV": -0.6, "lengths_Å": {"B161–Sn11": 2.44, "H162–Cl159": 3.07, "B161–H162": 1.23, "Sn11–Cl159": 2.31}, "stiff_vibrations_per_cm": [2283, 2337, 2584], "bonded_neighbours_Å": {"Sn11": "H162 2.12, H163 2.12, Cl159 2.31, B161 2.44, Ge23 2.64, Ge27 2.65", "Cl159": "Sn11 2.31", "B161": "H164 1.20, H163 1.23, H162 1.23, Ge12 2.04, Sn11 2.44", "H162": "B161 1.23, Sn11 2.12"}, "loewdin_charges_e": {"Sn11": 0.88, "Cl159": -0.25, "B161": -0.63, "H162": 0.1, "mean of all atoms": 0.03}, "gap_eV": {"r²SCAN+rVV10": 1.81, "HSE06-D3(BJ)": 2.21}, "dipole_e_Å": -2.03, "other_bonds_since_the_reactants": "Sn11–H162, Sn11–H163 and Ge12–B161 formed, and Sn11–Ge12 parted"}, {"state": "the saddle", "is": "a saddle", "energy_eV": 0.19, "lengths_Å": {"B161–Sn11": 2.25, "H162–Cl159": 1.64, "B161–H162": 1.64, "Sn11–Cl159": 2.54}, "angles_deg": {"H162–B161–Sn11": 75, "Cl159–Sn11–B161": 78, "B161–H162–Cl159": 134, "Sn11–Cl159–H162": 67}, "imaginary_wavenumber_per_cm": 776, "stiff_vibrations_per_cm": [2194, 2592], "bonded_neighbours_Å": {"Sn11": "B161 2.25, Cl159 2.54, Ge23 2.59, Ge27 2.60", "Cl159": "H162 1.64, Sn11 2.54", "B161": "H163 1.20, H164 1.27, Ge12 2.03, Sn11 2.25", "H162": "Cl159 1.64"}, "loewdin_charges_e": {"Sn11": 0.65, "Cl159": -0.19, "B161": -0.65, "H162": 0.28, "mean of all atoms": 0.03}, "gap_eV": {"r²SCAN+rVV10": 1.78, "HSE06-D3(BJ)": 2.19}, "dipole_e_Å": -1.87, "other_bonds_since_the_reactants": "Ge12–B161 formed, and Sn11–Ge12 parted"}, {"state": "intermediate 1", "is": "a minimum", "energy_eV": -0.15, "lengths_Å": {"B161–Sn11": 2.23, "H162–Cl159": 1.29, "B161–H162": 2.61, "Sn11–Cl159": 2.83}, "other_bonds_since_the_reactants": "Ge12–B161 formed, and Sn11–Ge12 parted"}, {"state": "the path's end", "is": "no minimum, but the point to which the atoms were dragged", "energy_eV": 0.04, "lengths_Å": {"B161–Sn11": 2.22, "H162–Cl159": 1.28, "B161–H162": 3.45, "Sn11–Cl159": 3.92}, "other_bonds_since_the_reactants": "Ge12–B161 formed, and Sn11–Ge12 parted"}, {"state": "the surface after the step", "is": "a minimum", "lengths_Å": {"B161–Sn11": 2.22}, "stiff_vibrations_per_cm": [2536, 2638], "bonded_neighbours_Å": {"Sn11": "B161 2.22, Ge23 2.61, Ge27 2.61, Ge12 3.24", "B161": "H163 1.20, H164 1.20, Ge12 2.12, Sn11 2.22"}, "loewdin_charges_e": {"Sn11": 0.66, "B161": -0.6, "mean of all atoms": 0.03}, "gap_eV": {"r²SCAN+rVV10": 1.2, "HSE06-D3(BJ)": 1.6}, "band_edges_from_the_vacuum_eV": {"r²SCAN+rVV10": {"highest_filled": -6.57, "lowest_empty": -5.37}, "HSE06-D3(BJ)": {"highest_filled": -6.83, "lowest_empty": -5.23}}, "dipole_e_Å": -2.0, "other_bonds_since_the_reactants": "Ge12–B161 formed, and Sn11–Ge12 parted"}, {"state": "the leaving gas", "is": "a molecule of HCl", "lengths_Å": {"H162–Cl159": 1.28}, "stiff_vibrations_per_cm": [2971], "bonded_neighbours_Å": {"Cl159": "H162 1.28", "H162": "Cl159 1.28"}, "loewdin_charges_e": {"Cl159": -0.19, "H162": 0.28, "mean of all atoms": 0.05}, "homo_lumo_gap_eV": {"r²SCAN+rVV10": 7.77, "HSE06-D3(BJ)": 8.29}}]}, "structures": {"about": "Positions in Å of the reacting groups and the atoms that hold them, with the vacuum along +z. The slab is periodic in its plane, so two bonded atoms may be printed a cell apart. The minima and saddles are r²SCAN+rVV10's.", "the path's start": "Sn11 8.13 7.99 15.71; Ge12 11.81 8.00 15.46; Ge23 8.04 5.92 14.08; Ge27 8.03 10.08 14.08; Cl159 7.01 7.96 17.73; B161 10.30 8.00 16.83; H162 9.68 9.06 16.69; H163 9.69 6.93 16.68; H164 10.61 8.00 17.99", "the saddle": "Sn11 8.42 7.96 15.55; Ge12 11.85 8.05 15.57; Ge23 7.98 5.89 14.05; Ge27 8.03 10.06 14.08; Cl159 7.53 8.40 17.89; B161 10.27 7.77 16.81; H162 9.17 8.47 17.80; H163 10.27 6.68 17.31; H164 10.21 8.69 17.69", "the surface after the step": "Sn11 8.46 8.00 15.63; Ge12 11.70 8.00 15.53; Ge23 8.02 5.96 14.06; Ge27 8.02 10.04 14.06; B161 10.19 8.00 17.02; H163 10.29 6.96 17.59; H164 10.29 9.05 17.59"}, "run_times": ["relaxations with the learned potential PET-MAD and D3(BJ) (160 atoms): 30 s on 8 vCPUs (AMD EPYC).", "search for the step's paths with the learned potential PET-MAD and D3(BJ) (164 atoms): 3,201 s on 16 vCPUs (Intel Xeon).", "r²SCAN+rVV10 relaxation in our DFT code, with the learned potential PET-MAD choosing the steps, 5 runs (160 to 164 atoms): 108 to 741 s each on 16 vCPUs (AMD EPYC, Intel Xeon).", "r²SCAN+rVV10 single point in our DFT code, with a search for lower electronic states, 9 runs (160 to 164 atoms): 393 to 713 s each on 16 vCPUs (AMD EPYC 9755, Intel Xeon, Intel Xeon 6975P-C).", "r²SCAN+rVV10 relaxation of a molecule in our DFT code, with the learned potential PET-MAD choosing the steps, 2 runs (2 to 4 atoms): 18 to 22 s each on 8 vCPUs (AMD EPYC, Intel Xeon).", "r²SCAN+rVV10 single point of a molecule in our DFT code, with a search for lower electronic states, 2 runs (2 to 4 atoms): 13 to 20 s each on 8 vCPUs (AMD EPYC).", "r²SCAN+rVV10 search for saddles and their ends in our DFT code, with the learned potential PET-MAD choosing the steps (164 atoms): 2,976 s on 16 vCPUs (Intel Xeon).", "rev-vdW-DF2 single point of a molecule in our DFT code, with a search for lower electronic states, 2 runs (2 to 4 atoms): 9 to 12 s each on 8 vCPUs (AMD EPYC).", "RPBE single point of a molecule in our DFT code, with a search for lower electronic states, 2 runs (2 to 4 atoms): 6 to 8 s each on 8 vCPUs (AMD EPYC).", "HSE06-D3(BJ) single point of a molecule in our DFT code, with a search for lower electronic states, 2 runs (2 to 4 atoms): 12 to 16 s each on 8 vCPUs (AMD EPYC).", "ωB97M-V single point of a molecule in our DFT code, with a search for lower electronic states, 2 runs (2 to 4 atoms): 25 to 34 s each on 8 vCPUs (AMD EPYC).", "rev-vdW-DF2 single point in our DFT code, with a search for lower electronic states (160 atoms): 145 s on 16 vCPUs (AMD EPYC).", "RPBE single point in our DFT code, with a search for lower electronic states (160 atoms): 232 s on 16 vCPUs (Intel Xeon).", "HSE06-D3(BJ) single point in our DFT code, with a search for lower electronic states (160 atoms): 38 s on one H100.", "ωB97M-V single point in our DFT code, with a search for lower electronic states (160 atoms): 113 s on one H100.", "rev-vdW-DF2 single points on 3 structures in our DFT code, with a search for lower electronic states (164 atoms): 724 s on 16 vCPUs (Intel Xeon).", "RPBE single points on 3 structures in our DFT code, with a search for lower electronic states (164 atoms): 888 s on 16 vCPUs (Intel Xeon).", "HSE06-D3(BJ) single points on 3 structures in our DFT code, with a search for lower electronic states (164 atoms): 128 s on one H100.", "ωB97M-V single points on 3 structures in our DFT code, with a search for lower electronic states (164 atoms): 383 s on one H100.", "r²SCAN+rVV10 force constants by finite differences in our DFT code, 4 runs (160 to 164 atoms): 686 to 1,782 s each on 16 vCPUs (AMD EPYC).", "r²SCAN+rVV10 force constants by finite differences in our DFT code, 2 runs (2 to 4 atoms): 29 to 39 s each on 8 vCPUs (AMD EPYC)."]}